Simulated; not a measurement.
{"formula": "Cs3Fe2Br9", "space_group": "P6_3/mmc", "property": "effective masses", "method": {"name": "r²SCAN+U+rVV10 without spin–orbit coupling or phonons, as the bare bands' conductivity masses, averaged over each edge's carriers at 300 K", "program": "The DFT code and BoltzTraP2 26.3.1"}, "notes": ["A carrier's mass is the harmonic mean over directions.", "The distance to the next band is the least at one k-point, among the states within 0.1 eV of the edge.", "The masses are averaged over magnetic domains.", "The moments are held in their order, which a real crystal may have lost at 300 K. Another order, even of nearly the same energy, can halve or double a heavy mass.", "These masses can depend strongly on the U, and with the same U two codes differed by a quarter in one of our tests. Real carriers in such a crystal may hop as small polarons, which are left out.", "The remaining notes are on the crystal's structure and ground state.", "In our tests on five chlorides and bromides, the gap in r²SCAN with a U was up to 1.5 eV too narrow.", "r²SCAN+U+rVV10 can choose the wrong magnetic order, or give one to a crystal that really has none."], "caution": "Some of these results are doubtful; see the notes after them.", "structure": {"cell": {"a": 7.524, "c": 18.628}, "sites": [["Cs", "2b", 0, 0, 0.25], ["Cs", "4f", "1/3", "2/3", 0.0802], ["Fe", "4f", "1/3", "2/3", 0.6548], ["Br", "6h", 0.5113, 0.0226, 0.25], ["Br", "12k", 0.1715, 0.343, 0.5875]], "relaxed_in": "r²SCAN+U+rVV10 (U = 2.5 eV on Fe)", "starting_structure": "a measured one from the Crystallography Open Database"}, "values": {"electron_mass_mₑ": 8.8, "electron_masses_by_direction_mₑ": {"in the ab plane": 6.7, "along c": 25}, "electron_density_of_states_mass_mₑ": 7.4, "effective_density_of_conduction_states_at_300_K_per_cm3": 5.1e+20, "distance_to_the_next_conduction_band_of_its_spin_eV": 0.0, "hole_mass_mₑ": 2.5, "hole_masses_by_direction_mₑ": {"in the ab plane": 1.7, "along c": 19}, "hole_density_of_states_mass_mₑ": 3.5, "effective_density_of_valence_states_at_300_K_per_cm3": 1.6e+20, "distance_to_the_next_valence_band_of_its_spin_eV": 0.0}, "ground_state": {"method": "r²SCAN+U+rVV10", "program": "dft", "energy_above_hull_meV_per_atom": 0, "magnetic_order": "antiferromagnetic"}, "notes_on_the_results": {"notes": ["HSE06 puts a band edge in another valley, so the masses may differ from these.", "The magnetic cell is twice as large as the crystal's primitive cell. That folds the bands, so the next band can be the same one, brought from another wavevector."], "on_the_method": {"known_error": "We have no test on magnets or on bands as narrow as its electrons', whose masses depend strongly on the functional and the U, and whose real carriers often hop as small polarons."}}, "run_times": {"this_property": ["r²SCAN+U+rVV10 single point with band energies, 7 runs (56 atoms, 36 k-points, spin-polarised): from 2.2 min (bands at 12 k-points) to 12 min (bands at 160 k-points) on 16 vCPUs (AMD EPYC), summing to 51 min.", "BoltzTraP2, band interpolation and Boltzmann transport (56 atoms, 88 bands, 118 irreducible k-points): 7 s on 4 vCPUs (Intel Xeon).", "Together these used 14 vCPU-hours."]}}